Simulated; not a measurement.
{"step": "Rh(acac)(CO)2* → Rh(CO)2* + acac*", "covered_by": "Si*, 8 in the cell, or 4.5 a nm²", "abbreviations": {"acac": "acetylacetonate, C5H7O2"}, "face": "Rh(211)", "about": "Part of a network of reactions for the thermal atomic layer deposition of Rh on itself. The slab was cut from the crystal at rev-vdW-DF2's lattice (a = 3.811 Å), and is 8.4 Å thick, with its lowest 50% of atoms held. It has (111) terraces three atoms wide, between (100) steps. In rev-vdW-DF2's tests of this slab with Cl, CO and an adatom, a finer k-mesh than the energies' moved an energy of adsorption by up to 0.02 eV (1.3%), a wider cell (where the site was the same) by 0.006 eV (0.4%), and more held layers by 0.03 eV (1.7%), where the percentages are of those energies' mean size. The clean slab has no moment in rev-vdW-DF2, but r²SCAN+rVV10 has a magnetic state that is 2 meV an atom lower, which isn't used.", "method": "Plane-wave PAW DFT in our DFT code. rev-vdW-DF2 made the structures and vibrations, from starts that learned potentials proposed, and r²SCAN+rVV10, optB88-vdW and RPBE are single points on those structures. optB88-vdW is close kin to rev-vdW-DF2, so their agreement shows little. RPBE has no dispersion, so it binds large fragments too weakly, to the slab and to each other. A star marks what is adsorbed. Energies are electronic, with no zero-point energy unless they say so. PET-MAD ran with D3 dispersion. The slab is Rh120, with its lowest 60 atoms held, in a cell of 1.78 nm² by 27.5 Å, with a dipole correction. Its k-mesh is 2×2 shifted for structures and 2×2 shifted for energies, which are extrapolated from a Gaussian smearing of 0.2 eV. Each energy had a search for lower electronic states. rev-vdW-DF2's also tested for a magnet, and the other methods have spin only where it found one. In a bond or a structure the slab's atoms are marked (s) and the layer's (l), and z is from the slab's highest atom under the layer alone. Atoms count as bonded within 1.22 times the sum of their covalent radii plus 0.1 Å, and hollows of different stacking aren't told apart. Wavenumbers are with the slab held still, so by the reduced mass the stretch of a bond to one of its atoms is too low, by up to about half where that atom is much the lighter. The layer is held still too, so the stretch of a heavy atom's bond to one of its light atoms can be several times too low. The layer serves as the surface. Its atoms stay near their places in the lowest arrangement found in which all touch the slab, and none of the slab's moves by over about 1.8 Å. Each energy is taken against that layer alone. Whatever the equation names is added to the whole layer. Whether such a layer would form, or last at a process's temperature, isn't tested here. Each reactant and product is at its lowest found, in a cell of its own with the whole layer.", "the_layer_alone_in_rev-vdW-DF2": {"copies_by_their_bonds": {"Si to 5 Rh": 8}, "contacts_of_bonding_length_between_copies": {"Si–Si": 6}}, "search": "The learned potential PET-MAD began 32 scans, and refined the lowest. Another search began from a low pose of Rh(acac)(CO)2* that DFT had relaxed. DFT tried only the lowest few paths, and a lower one may exist. Moves between sites are taken to be faster than the step.", "known_errors": ["Against 15 barriers of small molecules on Ru, Rh, Ir and NiAl, derived from measurements (three are those of functionals that match molecular beams, one of them RPBE), the mean absolute error was 0.41 eV (46% of the mean size) in rev-vdW-DF2, 0.50 (55%) in r²SCAN+rVV10, 0.35 (39%) in optB88-vdW and 0.16 (18%) in RPBE. On average rev-vdW-DF2 put the 7 from the gas 0.56 eV (77%) too low, the 5 splittings on the surface 0.29 eV (31%) too low and the 3 recombinations 0.28 eV (22%) too high. In rev-vdW-DF2, 29 differences between them of over 0.2 eV (0.87 on average) were 58% off, and 86% had the right sign. So rev-vdW-DF2 missed our pass mark (0.2 eV and 25%, with differences under 50% off and 85% right in sign). RPBE met it. Trends between faces are barely tested. No measured case had a halogen, a precursor or a large ligand, or was on Mo or a silicide.", "In all 26 whole reactions that were checked against tabulated enthalpies (of metal halides, carbonyls and RuO₄), all four methods put the way from the gaseous precursor to the film too far uphill, by a mean 1.6 to 1.9 eV a molecule (47% to 57% of the mean size). Their spread doesn't show this error, and how it's shared among the steps is unknown.", "That check is of clean faces. Among spectators only two values were checked, water's binding among O on Ru and CO's barrier to burning among O on Rh (with 0.44 of a layer, against the measured 0.5), and the mean absolute error was 0.18 eV (20% of the mean size) in rev-vdW-DF2, 0.33 (37%) in r²SCAN+rVV10, 0.18 (21%) in optB88-vdW and 0.27 (30%) in RPBE. These are too few for a pass.", "A lower arrangement may exist. A fragment that is no step's reactant has seldom had such a start.", "Of 161 random states and tops on covered faces, a search twice as long from another seed found one lower by over 0.1 eV for 29 (18%), by 1.12 eV at most, and only a higher one for 25. It found one for 1 of the 2 that had none.", "In 14 random cases with no spin in the narrower cells, VASP's r²SCAN+rVV10 gave the saddles' heights over their two ends within 0.008 eV of this program's on average (1.0% of their mean size), and 0.04 eV at worst."], "outcome": "The top is a saddle that was converged on DFT's forces, with a negative curvature along its mode. DFT relaxations from its two sides gave the structures before and after it. Those could stop at 0.05 eV/Å, so either may be a shelf and no true minimum. The Rh–O distance is already 2.47 Å in the minimum before this saddle, which is past what counts as a bond. ", "top_above_the_reactants_eV": {"covered": {"r²SCAN+rVV10": 0.88, "optB88-vdW": 0.55, "RPBE": 0.4}, "clean": {"rev-vdW-DF2": 0.33, "r²SCAN+rVV10": 0.34, "optB88-vdW": 0.36, "RPBE": 0.39}}, "top_above_the_free_molecule_eV": {"covered": {"rev-vdW-DF2": -2.96, "r²SCAN+rVV10": -3.44, "optB88-vdW": -2.89, "RPBE": -0.33, "range": "3.11 eV, 129% of their mean size (0.55 eV without RPBE)", "signs": "agree"}, "clean": {"rev-vdW-DF2": -3.79, "r²SCAN+rVV10": -4.43, "optB88-vdW": -3.72, "RPBE": -1.3}}, "rise_of_the_top_from_the_clean_face_eV": {"r²SCAN+rVV10": 0.98, "RPBE": 0.97, "signs": "agree"}, "rates": {"about": "By transition-state theory, at kT/h over the highest in free energy of the top and the two sides, with no tunnelling, diffusion or count of equivalent paths. Where two fragments meet, a constant is per site, and is to be multiplied by both coverages. The adsorbate's atoms vibrate harmonically on a rigid slab, with imaginary modes and those under 50 cm⁻¹ raised to that, which understates the entropy of what is loosely bound. They leave out the layer's own vibrations and the entropy of its arrangements. The products apart have no energy here, so no rise to them is counted.", "°C": [200, 300, 400], "forward": {"rev-vdW-DF2_zero_point_change_to_the_top_eV": -0.02, "rev-vdW-DF2_prefactor_over_the_top_at_300_°C_per_s": "1.8e+12", "log10_rate_constant_per_s": {"rev-vdW-DF2": [5.9, 7.0, 7.8], "r²SCAN+rVV10": [3.0, 4.7, 5.8], "optB88-vdW": [6.5, 7.5, 8.3], "RPBE": [8.2, 8.9, 9.5], "range": [5.2, 4.2, 3.7], "range_without_RPBE": [3.5, 2.8, 2.5]}}, "from_the_gas": {"about": "Of an ideal gas that is trapped at every collision, and then either leaves or takes this step, on 15 sites a nm².", "collisions_per_site_and_s_at_10_Pa": [5000.0, 4600.0, 4200.0], "log10_chance_per_collision": {"rev-vdW-DF2": [0.0, 0.0, 0.0], "r²SCAN+rVV10": [0.0, 0.0, 0.0], "optB88-vdW": [0.0, 0.0, 0.0], "RPBE": [-3.6, -4.3, -4.7], "range": [3.6, 4.3, 4.7], "range_without_RPBE": [0.0, 0.0, 0.0]}}}, "in_rev-vdW-DF2": {"apart": {"Rh(acac)(CO)2*": "Rh to 3 Rh and 1 Si; C to 1 Rh (×3); O to 1 Si; O to 1 Rh; C to 2 Rh"}, "along_the_path": {"before": {"eV_against_the_top_on_the_structures_mesh": -0.51, "parting_Rh1–O15_Å": 2.47, "bonded": "Rh to 3 Rh and 1 Si; C to 1 Rh (×2); O to 1 Si (×2); C to 2 Rh; C to 3 Rh"}, "top": {"eV_against_the_top_on_the_structures_mesh": 0.0, "parting_Rh1–O15_Å": 2.95, "bonded": "Rh to 3 Rh and 1 Si; C to 1 Rh (×3); O to 1 Si (×2); C to 3 Rh; O to 1 Rh"}, "after": {"eV_against_the_top_on_the_structures_mesh": -0.01, "parting_Rh1–O15_Å": 3.06, "bonded": "Rh to 3 Rh and 1 Si; C to 1 Rh (×3); O to 1 Si (×2); C to 3 Rh; O to 1 Rh"}}, "at_the_top": {"bonds_to_the_slab_Å": {"Rh1–Si(l)": [2.46], "Rh1–Rh(s)": [2.54, 2.6, 2.83], "C6–Rh(s)": [2.15], "O7–Si(l)": [1.72], "C8–Rh(s)": [2.29], "C10–Rh(s)": [2.12], "O15–Si(l)": [1.73], "C18–Rh(s)": [2.13, 2.23, 2.25], "O19–Rh(s)": [2.39]}, "own_bonds_Å": {"C2–C6": 1.51, "C6–O7": 1.41, "C6–C8": 1.44, "C8–C10": 1.46, "C10–C11": 1.51, "C10–O15": 1.4, "Rh1–C16": 1.91, "C16–O17": 1.15, "Rh1–C18": 1.99, "C18–O19": 1.22}, "bader_charge_e": -1.98, "bader_charges_e": {"Rh1": 0.12, "C2": 0.03, "C6": 0.42, "O7": -1.27, "C8": -0.08, "C10": 0.45, "C11": 0.03, "O15": -1.27, "C16": 0.97, "O17": -1.1, "C18": 0.61, "O19": -1.06}, "work_function_eV": {"the_layer_alone": 5.2, "with_it": 5.08}, "wavenumbers_cm-1": "25 55 82 97 113 116 124 143 157 176 181 185 201 233 244 276 287 313 325 345 364 393 401 433 445 463 473 574 596 654 761 808 875 932 983 996 1003 1047 1123 1191 1271 1342 1348 1391 1405 1411 1413 1425 1548 1987 2831 2902 2936 2958 3017 3031 3044", "structure_Å": "Rh1 0.00 0.00 1.38; C2 -5.07 2.94 2.79; H3 -4.99 3.97 2.36; H4 -4.69 3.00 3.83; H5 -6.13 2.65 2.80; C6 -4.22 1.96 2.02; O7 -2.86 2.36 1.97; C8 -4.67 0.60 1.99; H9 -5.74 0.54 2.25; C10 -4.06 -0.73 2.01; C11 -4.85 -1.80 2.73; H12 -4.46 -2.80 2.47; H13 -5.92 -1.77 2.49; H14 -4.71 -1.67 3.82; O15 -2.69 -0.83 2.25; C16 -0.31 0.97 2.99; O17 -0.44 1.52 3.99; C18 1.57 -1.22 1.24; O19 1.95 -2.02 2.08; Rh(s) 0.00 1.26 -0.83; Rh(s) 0.51 -1.45 -0.71; Rh(s) 2.51 0.32 0.11; Si(l) -1.95 -1.37 0.78; Rh(s) -4.72 1.66 -0.04; Si(l) -2.72 3.14 0.45; Rh(s) -4.21 -0.97 -0.09; Rh(s) 3.02 -2.38 -0.03"}}, "doubts": ["Some of these results are doubtful; see the notes after them."], "notes_on_the_results": {"doubts": ["In rev-vdW-DF2 1 of 4 starts of Rh(acac)(CO)2* on the clean face didn't stay as they were. The lowest of those became Rh(CO)2* + acac*, 0.12 eV above the given state, which may be short-lived.", "On a rigid slab the saddle has no imaginary mode, so its lowest one is left out of the rates."]}, "run_times": ["a search for a fragment's layers with the learned potential PET-MAD (162 atoms): 6,352 s on 16 vCPUs (Intel Xeon).", "anneals by molecular dynamics, and relaxations with a learned potential, and not DFT (128 atoms): 90 s on one shared H100.", "relaxations with a learned potential, and not DFT (128 atoms): 1 s on one shared H100.", "rev-vdW-DF2 relaxation of a slab in our DFT code, 5 runs (128 atoms): 144 to 429 s each on 16 vCPUs (AMD EPYC, Intel Xeon).", "rev-vdW-DF2 single point on a slab in our DFT code, with a search for lower electronic states, 4 runs (128 to 147 atoms): 108 to 994 s each on 16 vCPUs (AMD EPYC, Intel Xeon).", "a search for a fragment's poses with the learned potential PET-MAD (147 atoms): 4,737 s on 16 vCPUs (Intel Xeon).", "a search for a step's saddles with the learned potential PET-MAD, 3 runs (147 atoms): 3,630 to 5,651 s each on 16 vCPUs (AMD EPYC, Intel Xeon).", "rev-vdW-DF2 search for a saddle and its ends in our DFT code, with the learned potential PET-MAD choosing the steps, 3 runs (147 atoms): 2,494 to 2,958 s each on 16 vCPUs (AMD EPYC, Intel Xeon).", "r²SCAN+rVV10 single point on a slab in our DFT code, with a search for lower electronic states, 2 runs (128 to 147 atoms): 305 to 753 s each on 16 vCPUs (AMD EPYC, Intel Xeon).", "optB88-vdW single point on a slab in our DFT code, with a search for lower electronic states, 2 runs (128 to 147 atoms): 135 to 203 s each on 16 vCPUs (AMD EPYC, Intel Xeon).", "RPBE single point on a slab in our DFT code, with a search for lower electronic states, 2 runs (128 to 147 atoms): 111 to 199 s each on 16 vCPUs (Intel Xeon).", "rev-vdW-DF2 force constants of an adsorbate by finite differences in our DFT code, 4 runs (147 atoms): 2,467 to 6,670 s each on 16 vCPUs (Intel Xeon)."]}